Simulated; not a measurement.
{"formula": "SiS2", "space_group": "I-42d", "property": "point defect", "of": {"defect": "Ti on Si's site"}, "method": {"name": "HSE06 supercell at one k-point, with the atoms held where r²SCAN left them after a search in PBEsol, and corrected for its size", "program": "VASP 6.6.1, with our DFT code for the band gap and the permittivities, and pydefect 0.10.1 for the correction", "known_error": "This sort of defect wasn't checked systematically, but donors' levels deeper than 0.1 eV were 0.3 eV from measured ones on average, and anion vacancies' 0.5 eV; it binds localised holes less deeply than our study in r²SCAN, by up to 2 eV in the widest gaps."}, "notes": ["Charges from +2 to −2 were calculated, in a supercell of 48 atoms whose images lie 11.1 Å apart. There, at one mean-value k-point, away from Γ, VASP relaxed 15 defect structures with PBEsol, and then, with r²SCAN, the best at each charge that the defect held. A relaxation stops, often at its first step in the second functional, once it is predicted to gain under 4 meV more in the first or 8 meV in the second, and that gain is counted. One that runs out of steps may have up to 50 meV left. The size correction (after Kumagai and Oba) uses a static permittivity of 6.7 to 7.7 by axis.", "Where Ti has a partly filled d or f shell, its levels are less sure, since its structures and spins are r²SCAN's, and a hybrid too can misplace such a shell.", "An electron that might trap itself beside it wasn't sought. Only the nearest neighbours are listed, so longer bonds may be left out.", "The remaining notes are on the crystal's structure and ground state.", "The measured crystal that matches it was made under high pressure, and may be only metastable at normal pressure.", "A real form can lie above another if it is made at high pressure or temperature. DFT can also misrank two forms, as r²SCAN puts rutile above anatase, and hcp Co above bcc.", "The gap in r²SCAN is typically 20 to 30% too narrow, by our tests."], "caution": "Some of these results are doubtful; see the notes after them.", "values": {"host_band_gap_eV": 4.2, "stable_charges": [0, -1], "transition_levels": [{"charges": "0/-1", "above_valence_band_eV": 2.52, "below_conduction_band_eV": 1.68}]}, "structure": {"cell": {"a": 5.553, "c": 8.7}, "sites": [["Si", "4a", 0, 0, 0], ["S", "8d", 0.2177, 0.25, 0.125]], "relaxed_in": "r²SCAN", "starting_structure": "a measured one from the Crystallography Open Database"}, "ground_state": {"method": "r²SCAN", "program": "our DFT code", "energy_above_hull_meV_per_atom": 22, "magnetic_order": "none"}, "notes_on_the_results": {"notes": ["VASP then ran HSE06 on four of the defect's structures and on the perfect cell, with the atoms held. Those are the states that were stable in r²SCAN or might become so, and the hybrid hasn't tested any other charge. The valence-band top is the perfect cell's highest level, moved by r²SCAN's step from its k-point to the true top, and the gap of 4.2 eV is HSE06's by our DFT code.", "As the Fermi level rises through the gap, the defect's charge goes from 0 to −1. (0/−1) lies 2.52 eV above the valence-band top and 1.68 eV below the conduction-band bottom. No positive state was found to be stable in the gap (though the crossing (+1/0) lies only 0.17 eV inside the valence band).", "Counting from the valence-band top, the study from r²SCAN's energies, in the same gap, has (+1/0) at 0.06 eV; (0/−1) at 2.84 eV. That study's energy at a charge of +1 isn't plain r²SCAN's, whose self-interaction tends to spread a carrier. The trapped hole's energy is taken from its orbital, as calculated in the same structure without that carrier.", "At a charge of 0, it has 4 S at 2.28 Å, where Si had 4 S at 2.14 Å. At a charge of −1, with one unpaired electron and 89% of the atoms' spin on one Ti, it has 4 S at 2.33 Å, where Si had 4 S at 2.14 Å.", "HSE06 often makes so wide a gap too narrow, by a few tenths of an eV or, in the widest, by over 2 eV, so levels may lie further from one edge or both than is given, and one just inside the true gap may be missed.", "The remaining notes are on the crystal's structure and ground state.", "The crystal lies 22 meV per atom above another structure of this formula, one built by analogy with a form of GeS₂, in space group P2_1/c, whose strongest bonds, judged by their lengths, form layers."]}, "run_times": {"this_property": ["Our DFT code, r²SCAN single point (6 atoms, 75 k-points): 5 s on 4 vCPUs (AMD EPYC).", "Our DFT code, HSE06 single point with band energies (6 atoms, 75 k-points, bands at 2 k-points): 17 s on 16 vCPUs (AMD EPYC).", "Our DFT code, r²SCAN single point with band energies (6 atoms, 128 k-points, bands at 4 k-points): 5 s on 4 vCPUs (AMD EPYC).", "Our DFT code, r²SCAN DFPT Γ-point phonons, permittivity and Born charges with their ground state (6 atoms, 75 k-points, further k-points of its own for the field's response): 19 s on 4 vCPUs (AMD EPYC).", "pydefect, finite-size charge corrections, 23 runs: 2 to 5 s each on 4 vCPUs (Intel Xeon), summing to 50 s.", "Its runs, timed or not, include those on the perfect crystal, and the semilocal search for the defect's structures."]}}